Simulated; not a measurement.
{"title": "SiH₂(g) → SiH₂*, at the two atoms of one dimer (bare Si and bare Si) on Si(001)-2×1", "sort": "addition to dangling bonds", "process": "epitaxy on Si from the vapour, or its doping, pretreatment or contamination", "equation": "SiH₂(g) → SiH₂*", "surface": "Si(001)-2×1: rows of dimers, eight to a cell. It is clean. The site is the two atoms of one dimer (Si and Si), which are bare. In the equation, * marks a group on the surface.", "molecules": ["silylene"], "series": [{"series": "addition to dangling bonds, as the reaction changes (crystal: Si; face: (001)-2×1; cover of the other sites: none; at the two atoms of one dimer (bare Si and bare Si))", "what_changes": "the reaction", "here": "SiH₂(g) → SiH₂*"}, {"series": "addition to dangling bonds, as the crystal changes (reaction: SiH₂(g) → SiH₂*; face: (001)-2×1; cover of the other sites: none; site: the two atoms of one dimer)", "what_changes": "the crystal", "here": "Si, at the two atoms of one dimer (bare Si and bare Si)"}, {"series": "addition to dangling bonds, as the face changes (reaction: SiH₂(g) → SiH₂*; crystal: Si; cover of the other sites: none)", "what_changes": "the face", "here": "(001)-2×1, at the two atoms of one dimer (bare Si and bare Si)"}, {"series": "addition to dangling bonds, as the cover of the other sites changes (reaction: SiH₂(g) → SiH₂*; crystal: Si; face: (001)-2×1; at the two atoms of one dimer (bare Si and bare Si))", "what_changes": "the cover of the other sites", "here": "none"}, {"series": "addition to dangling bonds, as the site changes (reaction: SiH₂(g) → SiH₂*; crystal: Si; face: (001)-2×1; cover of the other sites: none)", "what_changes": "the site", "here": "at the two atoms of one dimer (bare Si and bare Si)"}, {"series": "addition to dangling bonds, as the site's atoms change (reaction: SiH₂(g) → SiH₂*; crystal: Si; face: (001)-2×1; cover of the other sites: none; site: the two atoms of one dimer)", "what_changes": "the site's atoms", "here": "at the two atoms of one dimer (bare Si and bare Si)"}], "method": {"slab": "The slab has 7 atomic layers, and was built at the bulk's r²SCAN+rVV10 lattice constants. Its lowest two layers are held, as is the underside's ending of H. The top's reconstruction and cover were chosen, and weren't tested against others. For this record DFT relaxed all but the 64 held atoms of the slab's 144 (Si₁₁₂H₃₂), in a periodic cell of 15.37 by 15.37 Å at 90° (2.36 nm²) that is 25 Å high.", "dft": "Plane-wave PAW DFT in our DFT code, with a cutoff of 510 eV (around which the plane waves fade out), the single k-point (0.25, 0.25), Gaussian smearing of 0.02 eV and a dipole correction. Each gas is one molecule in a box, at the same cutoff. Structures were converged on r²SCAN+rVV10's own forces, to 0.03 eV/Å unless a doubt says otherwise, by our optimiser, in which a learned potential only chooses the next point. Each energy is then a single point with a search for lower electronic states, magnetic ones included. The values in HSE06-D3(BJ), rev-vdW-DF2 and RPBE are such single points on r²SCAN+rVV10's structures, and not those methods' own minima or saddles. RPBE has no dispersion term, so can put a state that dispersion binds, as it does a large adsorbed molecule, far too high.", "search": "Paths were searched with the potential PET-MAD (PET-MAD-S 1.6, learned from r²SCAN without spin), with D3(BJ) added. From 1 choice of reacting atoms it relaxed 103 poses with the bonds half made, tried to climb from 12 of them to saddles, and drove the bonds from 10 other starts, and found 13 paths, repeats included. One of the lowest paths was then tried in DFT. A lower path, or another reaction altogether, may exist. Any barrier between the gas and the path's start wasn't searched for in DFT.", "zero_point_terms": "They are harmonic, from the vibrations of 9 atoms at and around the reacting bonds, with all the others held. Each is for r²SCAN+rVV10's own states, and needn't suit a method whose value is between others."}, "known_errors": ["This sort of step missed our check against measurements. Against the measured activation energy of acetylene's sticking on Si(001), with zero-point terms added and the lowest of our mechanisms, r²SCAN+rVV10 was 0.50 eV too low (311% of its size). On the same structures the error was 0.48 eV (302%) in HSE06-D3(BJ), 0.41 eV (255%) in rev-vdW-DF2, 0.01 eV (6%) in RPBE. An apparent activation energy of sticking is only a rough measure of the saddle's energy from the gas.", "In 94 random steps of this kind, a second search with two to four times the tries found a path more than 0.1 eV lower, or one with no barrier, in 6, where barriers averaged 1.0 eV. Six slower ones hadn't ended, and neither search can find a mechanism that wasn't among its routes.", "On our structures, mostly of non-metals, VASP's single points repeated 133 of r²SCAN+rVV10's barriers to 0.008 eV on average (1% of their mean size), and 159 reaction energies to 0.012 eV (1%). A finer k-mesh moved such values by under 0.01 eV on average (under 1%), and by 0.17 eV at most.", "Energies are electronic ones, extrapolated to no smearing, with no zero-point, thermal or entropy terms and no spin–orbit coupling. They hold for this slab and coverage, and the slab's size wasn't varied for this case."], "doubts": ["Some of these results are doubtful; see the notes after them."], "reacting_bonds": {"site_and_mechanism": "the Si atom bridges the two sites", "bonds_to_form": ["Si145–Si11", "Si145–Si12"]}, "outcome": "No barrier was found along this path. DFT followed it downhill to the reacted state. It starts 0.42 eV below the reactants apart, with the gas's nearest atom 3.7 Å from one of the surface's.", "values": [{"quantity": "barrier from the path's start to its end", "definition": "No saddle was found, in r²SCAN+rVV10. The other methods didn't test that.", "eV": {"r²SCAN+rVV10": 0.0}}, {"quantity": "reaction energy", "definition": "The energy of the path's end less that of the reactants apart. It's negative where the step releases energy. The product is the minimum in which this path ends, and may not be the lowest.", "eV": {"r²SCAN+rVV10": -3.72, "HSE06-D3(BJ)": -3.66, "rev-vdW-DF2": -3.29, "RPBE": -2.97}, "agreement": "The slab's 3 methods with dispersion agree on the sign, and span 0.43 eV, or 12% of r²SCAN+rVV10's value. RPBE, without dispersion, has the same sign as r²SCAN+rVV10.", "zero_point_term_to_add_eV": {"r²SCAN+rVV10": 0.16}}], "notes": ["HSE06-D3(BJ)'s values are less sure, since the program warned of the surface before the step and the path's end (dispersion reference change)."], "states": {"about": "All of these are r²SCAN+rVV10's, unless a key names another method. An atom's number is its place in the cell, and a bonded neighbour is any atom within about 1.3 times the sum of the covalent radii, which at a saddle can be a mere contact. Energies count from the surface before the step, with any arriving gas far away. Stiff vibrations are the harmonic ones above 1300 cm⁻¹, of the atoms around the reacting bonds alone. Bader's charges are left out where their basins were doubtful, and on a slab with covalent bonds between like atoms, where their signs can mislead. Löwdin's are on another scale, and are too positive by the electrons that their orbitals miss, as their mean shows. A slab's gap and edges are those of the whole thin slab at its k-points, surface states and underside included, so they aren't the material's own. Those points omit Γ, so they can overstate even the slab's gap, and serve only to compare states. Where a molecule has no bound empty level, its LUMO is a state of its box. The dipole is the whole cell's, and is positive where its positive end is on top.", "in_order": [{"state": "the surface before the step", "is": "a minimum", "bonded_neighbours_Å": {"Si11": "Si12 2.34, Si23 2.39, Si27 2.39", "Si12": "Si24 2.33, Si28 2.33, Si11 2.34"}, "loewdin_charges_e": {"Si11": -0.12, "Si12": 0.24, "mean of all atoms": 0.04}, "gap_eV": {"r²SCAN+rVV10": 0.58, "HSE06-D3(BJ)": 0.96}, "band_edges_from_the_vacuum_eV": {"r²SCAN+rVV10": {"highest_filled": -5.34, "lowest_empty": -4.76}, "HSE06-D3(BJ)": {"highest_filled": -5.51, "lowest_empty": -4.55}}, "dipole_e_Å": -0.33}, {"state": "the arriving gas", "is": "a molecule of SiH₂", "stiff_vibrations_per_cm": [2040, 2044], "bonded_neighbours_Å": {"Si145": "H147 1.52, H146 1.52"}, "loewdin_charges_e": {"Si145": 0.29, "mean of all atoms": 0.05}, "homo_lumo_gap_eV": {"r²SCAN+rVV10": 2.58, "HSE06-D3(BJ)": 3.01}}, {"state": "the path's start", "is": "no minimum, but the point from which DFT's free relaxation began, as the potential's search placed it", "energy_eV": -0.42, "lengths_Å": {"Si145–Si11": 3.71, "Si145–Si12": 4.15}}, {"state": "the path's end", "is": "a minimum", "energy_eV": -3.72, "lengths_Å": {"Si145–Si11": 2.32, "Si145–Si12": 2.32}, "stiff_vibrations_per_cm": [2199, 2227], "bonded_neighbours_Å": {"Si11": "Si145 2.32, Si27 2.34, Si23 2.34, Si12 2.43", "Si12": "Si145 2.32, Si28 2.35, Si24 2.35, Si11 2.43", "Si145": "H147 1.48, H146 1.48, Si11 2.32, Si12 2.32"}, "loewdin_charges_e": {"Si11": -0.02, "Si12": -0.01, "Si145": 0.35, "mean of all atoms": 0.04}, "gap_eV": {"r²SCAN+rVV10": 0.62, "HSE06-D3(BJ)": 1.01}, "dipole_e_Å": -0.16}]}, "structures": {"about": "Positions in Å of the reacting groups and the atoms that hold them, with the vacuum along +z. The slab is periodic in its plane, so two bonded atoms may be printed a cell apart. The minima and saddles are r²SCAN+rVV10's.", "the path's start": "Si11 8.37 7.67 15.38; Si12 10.61 7.69 14.64; Si23 7.80 5.87 13.86; Si24 11.44 5.66 13.83; Si27 7.80 9.48 13.88; Si28 11.44 9.71 13.83; Si145 9.95 7.50 18.73; H146 9.31 6.19 19.14; H147 8.93 8.34 19.49", "the path's end": "Si11 8.46 7.69 14.92; Si12 10.89 7.69 14.89; Si23 7.79 5.77 13.76; Si24 11.41 5.67 13.80; Si27 7.79 9.61 13.76; Si28 11.41 9.71 13.80; Si145 9.70 7.68 16.88; H146 9.67 6.43 17.68; H147 9.66 8.90 17.72"}, "notes_on_the_results": {"doubts": ["The single point of the arriving gas has a force of 0.24 eV/Å, where the run that made its structure had 0.01."]}, "run_times": ["relaxations with the learned potential PET-MAD and D3(BJ) (144 atoms): 34 s on 8 vCPUs (AMD EPYC).", "r²SCAN+rVV10 relaxation in our DFT code, with the learned potential PET-MAD choosing the steps, 2 runs (144 atoms): 44 to 51 s each on 16 vCPUs (AMD EPYC).", "r²SCAN+rVV10 single point in our DFT code, with a search for lower electronic states, 4 runs (144 to 147 atoms): 110 to 585 s each on 16 vCPUs (AMD EPYC, Intel Xeon).", "search for the step's paths with the learned potential PET-MAD and D3(BJ) (147 atoms): 1,312 s on 16 vCPUs (AMD EPYC).", "r²SCAN+rVV10 relaxation of a molecule in our DFT code, with the learned potential PET-MAD choosing the steps (3 atoms): 16 s on 8 vCPUs (AMD EPYC).", "r²SCAN+rVV10 single point of a molecule in our DFT code, with a search for lower electronic states (3 atoms): 55 s on 8 vCPUs (AMD EPYC).", "r²SCAN+rVV10 search for saddles and their ends in our DFT code, with the learned potential PET-MAD choosing the steps (147 atoms): 152 s on 16 vCPUs (AMD EPYC).", "rev-vdW-DF2 single point of a molecule in our DFT code, with a search for lower electronic states (3 atoms): 14 s on 8 vCPUs (AMD EPYC).", "RPBE single point of a molecule in our DFT code, with a search for lower electronic states (3 atoms): 8 s on 8 vCPUs (AMD EPYC).", "HSE06-D3(BJ) single point of a molecule in our DFT code, with a search for lower electronic states (3 atoms): 20 s on 8 vCPUs (AMD EPYC).", "rev-vdW-DF2 single point in our DFT code, with a search for lower electronic states, 2 runs (144 to 147 atoms): 54 to 97 s each on 16 vCPUs (AMD EPYC, Intel Xeon).", "RPBE single point in our DFT code, with a search for lower electronic states, 2 runs (144 to 147 atoms): 42 to 43 s each on 16 vCPUs (AMD EPYC).", "HSE06-D3(BJ) single point in our DFT code, with a search for lower electronic states, 2 runs (144 to 147 atoms): 22 s each on one H200.", "r²SCAN+rVV10 force constants by finite differences in our DFT code, 2 runs (144 to 147 atoms): 332 to 510 s each on 16 vCPUs (AMD EPYC).", "r²SCAN+rVV10 force constants by finite differences in our DFT code (3 atoms): 43 s on 8 vCPUs (AMD EPYC)."]}